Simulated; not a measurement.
{"material": "amorphous Al₀.₆Zr₀.₄O₁.₀₃N₀.₄₄ on GaN", "family": "amorphous insulators on GaN and silicon carbide", "design": {"channel": "GaN", "host": "Al", "guest": "Zr", "share": 0.4, "nitrogen": 0.3}, "what": "one cell of amorphous Al₀.₆Zr₀.₄O₁.₀₃N₀.₄₄", "formula": "Al29Zr19N21O50", "method": "Quenched from the melt with the learned potential PET-MAD, which also gave the vibrations, and relaxed with its cell in r²SCAN (our DFT code). The gap with vibrations is from one snapshot, so its difference from the gap at rest is noisy. A gap is at Γ. It passes over one filled level for every 20 anions, and up to as many empty ones that are spread over fewer than ten atoms. The optical permittivity is from r²SCAN in VASP.", "check_against_measurements": {"summary": "Barriers for holes were compared with 18 photoemission values from three groups, mostly of simple oxides on GaN. A change of insulator within one group's values was 0.63 eV off, against 1.03 eV for predicting no change, but among the metal oxides alone it was hardly better than predicting no change. Barriers for electrons failed the same check (1.6 eV off, no better than no change), and oxynitrides, the interface's own dipole and the other properties are unchecked.", "properties": {"barrier for holes": {"bar": "missed, with an error in a change of 0.63 eV, where 0.5 was allowed and predicting no change gives 1.03", "least_change_taken_as_resolved": "0.65 eV"}}, "failed": {"barrier for electrons": "an error in a change of 1.63 eV, against a bar of 0.50 and 1.60 for predicting no change"}}, "known_limit": "Against 12 measured cases on GaN and SiC, ten of this method's conduction edges were within about 0.8 eV, as often high as low. MgO's was about 3 eV too low, and that of an oxide of Al and Ti 1.5 eV too high. So a change in the barrier for electrons between insulators was no better than predicting none.", "caveats": ["By our own rule, a cell is partly crystallised if its cations' strongest Bragg peak is over half a perfect crystal's. Glassy ones have 0.15 to 0.4 of it, and some lie between.", "The hybrid's gaps of these glasses can miss those of real films by about 2 eV either way. Silica's is 9.9 eV against a measured 8.9 (Afanas'ev and Stesmans, 2000), and MgO's barriers on GaN are 2.3 eV for holes and 0.1 for electrons, against a measured 1.2 and 2.8 (Supardan and colleagues, 2019)."], "quench_ps": 14.1, "partly_crystallised": false, "density_g_cm3": 3.993, "optical_permittivity_zz": 4.135, "gap_ev": {"r2scan": 3.29, "hse06": 4.168, "dielectric_dependent_pbe0": 4.855, "dielectric_dependent_pbe0_with_vibrations": 4.859}, "cations": {"Al": {"anions_around": 4.138, "median_bond_angstrom": 1.823}, "Zr": {"anions_around": 5.895, "median_bond_angstrom": 2.151}}, "largest_force_left_ev_angstrom": 0.051, "structure_from_learned_potential": {"lattice_angstrom": [[11.446, 0.0, 0.0], [0.0, 11.446, 0.0], [0.0, 0.0, 11.446]], "sites_fractional": [["O", 0.0178, 0.772, 0.4327], ["Al", 0.0961, 0.3485, 0.0693], ["Zr", 0.6584, 0.3149, 0.6861], ["Al", 0.6944, 0.0674, 0.8353], ["Zr", 0.7746, 0.8269, 0.7416], ["O", 0.7275, 0.6832, 0.848], ["O", 0.3084, 0.8131, 0.4827], ["O", 0.7386, 0.926, 0.8988], ["O", 0.3267, 0.1946, 0.5343], ["Al", 0.9095, 0.1912, 0.7007], ["N", 0.6544, 0.4146, 0.8481], ["Al", 0.6022, 0.0669, 0.1058], ["O", 0.6283, 0.1315, 0.9645], ["N", 0.4037, 0.3661, 0.3353], ["Zr", 0.6078, 0.314, 0.9829], ["Al", 0.4676, 0.1586, 0.5925], ["O", 0.3882, 0.5401, 0.9773], ["Al", 0.0639, 0.553, 0.8937], ["N", 0.1415, 0.4097, 0.9209], ["Zr", 0.8531, 0.8676, 0.4397], ["N", 0.6967, 0.0215, 0.2218], ["N", 0.9182, 0.4156, 0.4165], ["N", 0.0333, 0.3, 0.6533], ["O", 0.5482, 0.9304, 0.0507], ["O", 0.8369, 0.6495, 0.517], ["N", 0.1017, 0.5963, 0.2829], ["Zr", 0.7246, 0.1589, 0.4047], ["O", 0.3156, 0.5829, 0.4414], ["Zr", 0.2558, 0.6785, 0.5999], ["N", 0.6709, 0.3111, 0.3141], ["O", 0.2689, 0.8291, 0.2513], ["O", 0.487, 0.7766, 0.8995], ["Al", 0.7373, 0.6884, 0.2022], ["O", 0.6601, 0.7855, 0.5964], ["O", 0.9131, 0.0428, 0.0785], ["O", 0.9288, 0.5801, 0.9797], ["N", 0.3902, 0.2704, 0.965], ["O", 0.1311, 0.9623, 0.1631], ["Al", 0.3522, 0.9454, 0.706], ["Zr", 0.0506, 0.9121, 0.7318], ["O", 0.9776, 0.5288, 0.7703], ["O", 0.355, 0.0224, 0.0802], ["Zr", 0.265, 0.2272, 0.3697], ["Al", 0.0537, 0.4983, 0.4039], ["Al", 0.9047, 0.7377, 0.9963], ["Zr", 0.0235, 0.099, 0.238], ["Al", 0.6085, 0.9365, 0.5807], ["Al", 0.9824, 0.7036, 0.5686], ["Zr", 0.8158, 0.3733, 0.2289], ["O", 0.6645, 0.9726, 0.7153], ["O", 0.3025, 0.5746, 0.727], ["O", 0.8497, 0.196, 0.5252], ["O", 0.1571, 0.6757, 0.9077], ["Al", 0.9626, 0.2594, 0.4389], ["O", 0.8306, 0.5658, 0.2118], ["N", 0.4554, 0.993, 0.5865], ["Al", 0.6371, 0.9146, 0.3256], ["Al", 0.3815, 0.9477, 0.454], ["O", 0.2092, 0.9809, 0.6559], ["O", 0.3119, 0.0395, 0.3572], ["N", 0.2314, 0.2073, 0.7664], ["N", 0.8032, 0.4439, 0.6527], ["Al", 0.8047, 0.4948, 0.4979], ["Al", 0.0061, 0.1034, 0.9684], ["O", 0.2991, 0.8224, 0.9856], ["Al", 0.3729, 0.1809, 0.8307], ["Al", 0.3014, 0.4059, 0.9762], ["N", 0.0938, 0.1679, 0.4062], ["N", 0.022, 0.741, 0.1127], ["O", 0.3958, 0.6038, 0.2159], ["O", 0.8885, 0.2121, 0.2945], ["Zr", 0.1601, 0.1527, 0.6169], ["O", 0.9999, 0.0673, 0.6658], ["Zr", 0.4919, 0.4811, 0.4599], ["O", 0.5165, 0.4169, 0.6058], ["Al", 0.4874, 0.5603, 0.0993], ["Al", 0.3657, 0.1771, 0.0923], ["N", 0.0855, 0.98, 0.8983], ["Zr", 0.3353, 0.6807, 0.865], ["Zr", 0.6433, 0.7965, 0.9809], ["O", 0.238, 0.4018, 0.1232], ["O", 0.3359, 0.7933, 0.7207], ["Al", 0.2777, 0.9889, 0.2125], ["O", 0.7545, 0.3306, 0.0716], ["Al", 0.9835, 0.5788, 0.1618], ["Al", 0.6724, 0.6848, 0.4731], ["O", 0.6687, 0.5272, 0.4386], ["Al", 0.8298, 0.9446, 0.163], ["N", 0.9038, 0.8467, 0.6244], ["Al", 0.105, 0.294, 0.8088], ["O", 0.4945, 0.2073, 0.7369], ["O", 0.4865, 0.8863, 0.35], ["N", 0.9366, 0.9412, 0.2945], ["O", 0.0565, 0.557, 0.551], ["Al", 0.5297, 0.3191, 0.2455], ["O", 0.1073, 0.7484, 0.6565], ["O", 0.9401, 0.8001, 0.8588], ["Zr", 0.3918, 0.7297, 0.346], ["O", 0.509, 0.1858, 0.16], ["O", 0.5162, 0.6682, 0.4539], ["O", 0.3916, 0.0155, 0.8419], ["N", 0.701, 0.9814, 0.4587], ["Zr", 0.129, 0.8475, 0.001], ["O", 0.6009, 0.2036, 0.5306], ["N", 0.7178, 0.771, 0.3396], ["Al", 0.4135, 0.9241, 0.9692], ["O", 0.9914, 0.4217, 0.149], ["O", 0.2575, 0.1715, 0.2012], ["Al", 0.9756, 0.4455, 0.6405], ["O", 0.6064, 0.6579, 0.11], ["O", 0.981, 0.2099, 0.8584], ["O", 0.5355, 0.4173, 0.1209], ["Zr", 0.2616, 0.4915, 0.2754], ["O", 0.1678, 0.3899, 0.3858], ["Zr", 0.0847, 0.8002, 0.2723], ["Zr", 0.7938, 0.5182, 0.8256], ["N", 0.7599, 0.1889, 0.7585], ["O", 0.0667, 0.1991, 0.08], ["N", 0.7902, 0.7973, 0.0946]]}, "structure_after_r2scan": {"lattice_angstrom": [[11.422, -0.067, 0.155], [-0.067, 11.375, -0.127], [0.155, -0.127, 11.556]], "sites_fractional": [["O", 0.0164, 0.7805, 0.4372], ["Al", 0.1004, 0.3509, 0.0716], ["Zr", 0.6607, 0.3148, 0.6829], ["Al", 0.694, 0.0634, 0.8322], ["Zr", 0.7492, 0.8209, 0.725], ["O", 0.7347, 0.6824, 0.8418], ["O", 0.3032, 0.8114, 0.4834], ["O", 0.745, 0.9212, 0.8838], ["O", 0.3209, 0.1999, 0.5336], ["Al", 0.9142, 0.1931, 0.7253], ["N", 0.6533, 0.4143, 0.8456], ["Al", 0.6015, 0.0651, 0.1054], ["O", 0.6328, 0.1277, 0.9648], ["N", 0.4022, 0.3643, 0.3339], ["Zr", 0.6124, 0.3117, 0.9791], ["Al", 0.4601, 0.165, 0.5908], ["O", 0.3936, 0.5397, 0.9736], ["Al", 0.0648, 0.5498, 0.8979], ["N", 0.1456, 0.4093, 0.9253], ["Zr", 0.8519, 0.8718, 0.4386], ["N", 0.6934, 0.0221, 0.2216], ["N", 0.918, 0.4189, 0.4135], ["N", 0.033, 0.2981, 0.665], ["O", 0.5516, 0.9284, 0.0445], ["O", 0.8335, 0.6554, 0.5188], ["N", 0.1074, 0.5989, 0.2927], ["Zr", 0.7191, 0.1616, 0.3972], ["O", 0.3166, 0.5797, 0.444], ["Zr", 0.2499, 0.6765, 0.6017], ["N", 0.6683, 0.3151, 0.3078], ["O", 0.2724, 0.8288, 0.2521], ["O", 0.4937, 0.7756, 0.8937], ["Al", 0.7375, 0.6897, 0.1981], ["O", 0.6435, 0.7895, 0.5845], ["O", 0.9175, 0.0409, 0.0807], ["O", 0.9201, 0.575, 0.9729], ["N", 0.3901, 0.2672, 0.9651], ["O", 0.1331, 0.9584, 0.1656], ["Al", 0.3467, 0.9455, 0.7054], ["Zr", 0.0462, 0.913, 0.7431], ["O", 0.9842, 0.5233, 0.7742], ["O", 0.359, 0.0188, 0.0795], ["Zr", 0.2626, 0.2261, 0.3709], ["Al", 0.0558, 0.4995, 0.4085], ["Al", 0.911, 0.7296, 0.0061], ["Zr", 0.0288, 0.1003, 0.2365], ["Al", 0.5993, 0.9455, 0.576], ["Al", 0.9787, 0.7101, 0.571], ["Zr", 0.8155, 0.3754, 0.2238], ["O", 0.6465, 0.9733, 0.7144], ["O", 0.2977, 0.5725, 0.7226], ["O", 0.8395, 0.2027, 0.5109], ["O", 0.1654, 0.6655, 0.9147], ["Al", 0.9555, 0.2612, 0.4277], ["O", 0.8317, 0.5687, 0.2143], ["N", 0.4463, 0.9985, 0.5838], ["Al", 0.6367, 0.914, 0.3262], ["Al", 0.3752, 0.9478, 0.4532], ["O", 0.2038, 0.9799, 0.6581], ["O", 0.3103, 0.0387, 0.3569], ["N", 0.2322, 0.207, 0.7649], ["N", 0.8076, 0.4453, 0.6549], ["Al", 0.8075, 0.4975, 0.5028], ["Al", 0.0118, 0.1044, 0.9737], ["O", 0.2989, 0.8225, 0.9756], ["Al", 0.372, 0.1792, 0.8305], ["Al", 0.3056, 0.4055, 0.9764], ["N", 0.0878, 0.1672, 0.4034], ["N", 0.0243, 0.733, 0.1217], ["O", 0.3942, 0.6035, 0.2124], ["O", 0.889, 0.2154, 0.2845], ["Zr", 0.1563, 0.1521, 0.6203], ["O", 0.9942, 0.0669, 0.677], ["Zr", 0.4943, 0.4766, 0.4612], ["O", 0.5188, 0.419, 0.6075], ["Al", 0.4878, 0.5598, 0.0956], ["Al", 0.3644, 0.175, 0.0912], ["N", 0.0988, 0.9882, 0.9018], ["Zr", 0.3392, 0.6773, 0.8613], ["Zr", 0.6493, 0.7943, 0.9772], ["O", 0.2422, 0.4011, 0.1238], ["O", 0.3349, 0.7922, 0.719], ["Al", 0.2805, 0.9865, 0.2117], ["O", 0.7576, 0.3383, 0.0654], ["Al", 0.99, 0.5806, 0.1799], ["Al", 0.6713, 0.6838, 0.465], ["O", 0.6718, 0.5243, 0.4462], ["Al", 0.8301, 0.9462, 0.1648], ["N", 0.8955, 0.8467, 0.6354], ["Al", 0.1084, 0.2956, 0.8136], ["O", 0.4917, 0.2112, 0.7337], ["O", 0.486, 0.8845, 0.3532], ["N", 0.9339, 0.9421, 0.2944], ["O", 0.0535, 0.5596, 0.5544], ["Al", 0.5287, 0.3204, 0.2394], ["O", 0.1018, 0.7521, 0.6595], ["O", 0.9779, 0.7972, 0.8868], ["Zr", 0.3888, 0.7266, 0.3471], ["O", 0.5073, 0.1848, 0.1574], ["O", 0.5186, 0.6618, 0.4387], ["O", 0.3917, 0.0147, 0.8396], ["N", 0.6996, 0.9846, 0.4573], ["Zr", 0.1259, 0.8457, 0.997], ["O", 0.5933, 0.2064, 0.524], ["N", 0.7208, 0.7727, 0.3366], ["Al", 0.4171, 0.9217, 0.9632], ["O", 0.9955, 0.4269, 0.1503], ["O", 0.2558, 0.1665, 0.2031], ["Al", 0.978, 0.4438, 0.6444], ["O", 0.6096, 0.6564, 0.1049], ["O", 0.9815, 0.2126, 0.8703], ["O", 0.5346, 0.4165, 0.1167], ["Zr", 0.2653, 0.4881, 0.2775], ["O", 0.1669, 0.3892, 0.3875], ["Zr", 0.0879, 0.8011, 0.2752], ["Zr", 0.7992, 0.5167, 0.8308], ["N", 0.7581, 0.1889, 0.758], ["O", 0.072, 0.201, 0.0831], ["N", 0.7915, 0.7996, 0.0922]]}, "run_times": ["r²SCAN and HSE06 on the channel's crystal in our DFT code (4 atoms): 11 s on 16 vCPUs (Intel Xeon).", "melt, quench and vibrations of the glass with PET-MAD, 6 runs (119 atoms): 1,091 to 1,161 s each on 4 vCPUs (Intel Xeon).", "r²SCAN relaxation of the glass in our DFT code, 6 runs (119 atoms): 146 to 546 s each on 16 vCPUs (Intel Xeon).", "levels of the glass in our DFT code, once with HSE06 and twice with dielectric-dependent PBE0, 6 runs (119 atoms): 312 to 539 s each on 16 vCPUs (Intel Xeon).", "melt and quench of the insulator on the channel with PET-MAD, 10 runs (300 atoms): 769 to 1,227 s each on 16 vCPUs (AMD EPYC, Intel Xeon).", "r²SCAN relaxation of the stack in our DFT code, 10 runs (390 atoms): 394 to 904 s each on 16 vCPUs (Intel Xeon)."]}